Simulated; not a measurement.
{"formula": "CsLiIn2Br8", "space_group": "R32", "property": "band gap", "method": {"name": "HSE06, without phonons or spin–orbit coupling, but for the values that name the coupling", "program": "dft", "known_error": "In our tests on 31 oxides and halides of Zn, Cd, Ga, In, Ge, Sn or Sb, HSE06's gap was nearly always narrower than the measured one, by 0.55 eV on average."}, "notes": ["HSE06's band edges were sought on its k-mesh, at points where the ground state's bands lie at or near their edges, and where its own levels pointed to a narrower gap. So a place that symmetry doesn't fix is usually taken from those bands, and is only rough.", "The change that spin–orbit coupling makes to the gap is from HSE06 made self-consistent with it.", "Coordinates of k are in the reciprocal axes of the conventional cell."], "values": {"band_gap_eV": 3.95, "gap_type": "indirect", "valence_top_at": "near k = (0, 0, 0.75)", "conduction_bottom_at": "Γ", "least_direct_gap_eV": 3.99, "least_direct_gap_at": "near k = (0, 0, 0.25)", "band_gap_with_spin_orbit_eV": 3.79, "valence_top_with_spin_orbit_at": "near k = (0, 0, 1)", "least_direct_gap_with_spin_orbit_eV": 3.85}, "structure": {"cell": {"a": 6.764, "c": 30.586}, "sites": [["Cs", "3a", 0, 0, 0], ["Li", "3b", 0, 0, 0.5], ["In", "6c", 0, 0, 0.2505], ["Br", "6c", 0, 0, 0.3329], ["Br", "18f", -0.0012, 0.3569, 0.2271]], "relaxed_in": "r²SCAN+rVV10", "starting_structure": "a calculated one from the Alexandria database"}, "ground_state": {"method": "r²SCAN+rVV10", "program": "dft", "energy_above_hull_meV_per_atom": 62, "band_gap_eV": 3.23, "magnetic_order": "none"}, "notes_on_the_results": {"notes": ["At their nearest, the two edges' k-points lie 0.15 Å⁻¹ apart."]}, "run_times": {"this_property": ["HSE06 single point with band energies (12 atoms, 16 k-points, bands at 4 k-points): 27 s on 16 vCPUs (Intel Xeon).", "r²SCAN+SOC single point with band energies (12 atoms, 25 k-points, with a search for the band edges over many further k-points): 18 s on 16 vCPUs (Intel Xeon).", "HSE06+SOC single point with band energies (12 atoms, 16 k-points, bands at 3 k-points): 66 s on 16 vCPUs (AMD EPYC).", "r²SCAN single point, 2 runs (12 atoms): 15 s (25 k-points) and 16 s (108 k-points) on 4 vCPUs (Intel Xeon).", "r²SCAN single point with band energies, 3 runs (12 atoms, 25 k-points): from 10 s (bands at 7 k-points) to 21 s (bands at 40 k-points) on 4 vCPUs (Intel Xeon), summing to 43 s.", "Together these used 35 vCPU-minutes."]}}